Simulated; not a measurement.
{"formula": "AcZnIO6", "space_group": "P312", "property": "electric field gradients and quadrupole couplings", "method": {"name": "r²SCAN", "program": "dft", "known_error": "In our tests on 74 crystals, 83 quadrupole couplings of various elements lay typically 10% from the measured ones, and within 25% four times in five, though small ones can be far off."}, "notes": ["The gradients are for atoms at rest. Vzz is the tensor's principal value of largest size. A coupling is the size of eQVzz/h, for the isotope's tabulated quadrupole moment Q (Stone, IAEA, INDC(NDS)-0833, 2021).", "Spin–orbit coupling is left out, which can move the gradients at and beside I. In our tests it moved some heavy elements' by next to nothing, and Bi's in Bi₂Se₃ by over half.", "We haven't compared a gradient at Ac with measurement, so the known error doesn't cover it.", "The remaining notes are on the crystal's structure and ground state.", "The gap in r²SCAN is typically 20 to 30% too narrow, by our tests."], "structure": {"cell": {"a": 5.285, "c": 5.322}, "sites": [["Zn", "1a", 0, 0, 0], ["Ac", "1d", "1/3", "2/3", 0.5], ["I", "1e", "2/3", "1/3", 0], ["O", "6l", 0.3637, 0.0551, 0.7961]], "relaxed_in": "r²SCAN", "starting_structure": "a calculated one from the Alexandria database"}, "values": {"sites": {"Zn": {"Vzz_1e21_V_per_m2": 2.34, "asymmetry": 0.0, "isotope": "67Zn", "quadrupole_coupling_size_MHz": 6.91, "highest_NQR_line_MHz": 2.07}, "Ac": {"Vzz_1e21_V_per_m2": -26.7, "asymmetry": 0.0}, "I": {"Vzz_1e21_V_per_m2": 0.42, "asymmetry": 0.0, "Vzz_axis": "along c", "isotope": "127I", "quadrupole_coupling_size_MHz": 6.98, "highest_NQR_line_MHz": 2.1}, "O": {"Vzz_1e21_V_per_m2": 13.7, "asymmetry": 0.24, "isotope": "17O", "quadrupole_coupling_size_MHz": 8.5, "highest_NQR_line_MHz": 2.52}}}, "ground_state": {"method": "r²SCAN", "program": "dft", "energy_above_hull_meV_per_atom": 0, "magnetic_order": "none"}, "notes_on_the_results": {"notes": ["By Löwdin's projections, I's p orbital along the axis of Vzz holds 0.82 electrons, and the two across it 0.83 each on average. These counts move charge from anions to cations, so they compare only between sites with like neighbours, and to about 0.03 electron. In our tests an imbalance of under 0.2 electron followed the gradient poorly."]}, "run_times": {"this_property": ["r²SCAN single point with electric field gradients (9 atoms, 7×7×7 k-mesh): 13 s on 4 vCPUs (Intel Xeon).", "r²SCAN single point (9 atoms, 7×7×7 k-mesh): 22 s on 4 vCPUs (Intel Xeon).", "Together these used 2.3 vCPU-minutes."]}}